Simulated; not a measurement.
{"material": "amorphous Ba₀.₅Si₀.₅O₁.₂₉N₀.₁₄ on GaN", "family": "amorphous insulators on GaN and silicon carbide", "design": {"channel": "GaN", "host": "Ba", "guest": "Si", "share": 0.5, "nitrogen": 0.1}, "what": "one cell of amorphous Ba₀.₅Si₀.₅O₁.₂₉N₀.₁₄", "formula": "Ba21N6O54Si21", "method": "Quenched from the melt with the learned potential PET-MAD, which also gave the vibrations, and relaxed with its cell in r²SCAN (our DFT code). The gap with vibrations is from one snapshot, so its difference from the gap at rest is noisy. A gap is at Γ. It passes over one filled level for every 20 anions, and up to as many empty ones that are spread over fewer than ten atoms. The optical permittivity is from r²SCAN in VASP.", "check_against_measurements": {"summary": "Barriers for holes were compared with 18 photoemission values from three groups, mostly of simple oxides on GaN. A change of insulator within one group's values was 0.63 eV off, against 1.03 eV for predicting no change, but among the metal oxides alone it was hardly better than predicting no change. Barriers for electrons failed the same check (1.6 eV off, no better than no change), and oxynitrides, the interface's own dipole and the other properties are unchecked.", "properties": {"barrier for holes": {"bar": "missed, with an error in a change of 0.63 eV, where 0.5 was allowed and predicting no change gives 1.03", "least_change_taken_as_resolved": "0.65 eV"}}, "failed": {"barrier for electrons": "an error in a change of 1.63 eV, against a bar of 0.50 and 1.60 for predicting no change"}}, "known_limit": "Against 12 measured cases on GaN and SiC, ten of this method's conduction edges were within about 0.8 eV, as often high as low. MgO's was about 3 eV too low, and that of an oxide of Al and Ti 1.5 eV too high. So a change in the barrier for electrons between insulators was no better than predicting none.", "caveats": ["By our own rule, a cell is partly crystallised if its cations' strongest Bragg peak is over half a perfect crystal's. Glassy ones have 0.15 to 0.4 of it, and some lie between.", "The hybrid's gaps of these glasses can miss those of real films by about 2 eV either way. Silica's is 9.9 eV against a measured 8.9 (Afanas'ev and Stesmans, 2000), and MgO's barriers on GaN are 2.3 eV for holes and 0.1 for electrons, against a measured 1.2 and 2.8 (Supardan and colleagues, 2019)."], "quench_ps": 13.8, "partly_crystallised": false, "density_g_cm3": 3.997, "optical_permittivity_zz": 2.739, "gap_ev": {"r2scan": 3.451, "hse06": 4.215, "dielectric_dependent_pbe0": 5.884, "dielectric_dependent_pbe0_with_vibrations": 5.982}, "cations": {"Ba": {"anions_around": 6.19, "median_bond_angstrom": 2.739}, "Si": {"anions_around": 4.0, "median_bond_angstrom": 1.645}}, "largest_force_left_ev_angstrom": 0.048, "structure_from_learned_potential": {"lattice_angstrom": [[12.25, 0.0, 0.0], [0.0, 12.25, 0.0], [0.0, 0.0, 12.25]], "sites_fractional": [["Ba", 0.0213, 0.4155, 0.7658], ["O", 0.5902, 0.5403, 0.2541], ["Si", 0.2664, 0.8027, 0.9187], ["Si", 0.751, 0.2876, 0.2765], ["Si", 0.3069, 0.3318, 0.2524], ["O", 0.9236, 0.7111, 0.2173], ["O", 0.604, 0.8667, 0.5852], ["Ba", 0.3847, 0.8338, 0.6264], ["O", 0.0138, 0.907, 0.2707], ["O", 0.0114, 0.2011, 0.7499], ["O", 0.1201, 0.1732, 0.9399], ["Ba", 0.3713, 0.8703, 0.3393], ["O", 0.5424, 0.3932, 0.1022], ["O", 0.1513, 0.4925, 0.628], ["O", 0.4179, 0.0204, 0.0018], ["Ba", 0.4106, 0.4642, 0.9457], ["Si", 0.605, 0.182, 0.875], ["Ba", 0.1533, 0.2205, 0.5308], ["Ba", 0.0697, 0.0134, 0.0693], ["Ba", 0.838, 0.539, 0.3022], ["O", 0.904, 0.8768, 0.0859], ["Si", 0.9079, 0.3178, 0.4852], ["O", 0.1194, 0.5696, 0.4007], ["O", 0.4777, 0.2135, 0.8869], ["Si", 0.9113, 0.8403, 0.2128], ["O", 0.4246, 0.3918, 0.2898], ["O", 0.3623, 0.8416, 0.8399], ["O", 0.7532, 0.16, 0.2513], ["Si", 0.368, 0.3541, 0.6477], ["Ba", 0.3285, 0.5508, 0.448], ["O", 0.6613, 0.216, 0.9909], ["Si", 0.8006, 0.4974, 0.6312], ["Si", 0.214, 0.1046, 0.271], ["Ba", 0.5192, 0.2201, 0.4673], ["O", 0.1125, 0.1635, 0.2089], ["Si", 0.5435, 0.417, 0.2288], ["O", 0.3061, 0.2074, 0.3068], ["Ba", 0.743, 0.405, 0.9835], ["Ba", 0.2994, 0.1203, 0.8448], ["O", 0.5002, 0.3266, 0.6663], ["Ba", 0.4837, 0.1826, 0.1121], ["O", 0.8481, 0.5386, 0.747], ["N", 0.1731, 0.0357, 0.3846], ["Ba", 0.0602, 0.6936, 0.5529], ["O", 0.0092, 0.9119, 0.4887], ["O", 0.7998, 0.3171, 0.4002], ["N", 0.2865, 0.0244, 0.1832], ["O", 0.5827, 0.4465, 0.8398], ["Si", 0.0, 0.1854, 0.881], ["Si", 0.241, 0.5509, 0.7055], ["O", 0.3029, 0.3291, 0.1222], ["O", 0.8031, 0.3656, 0.1865], ["N", 0.2108, 0.5338, 0.8401], ["Si", 0.6655, 0.8715, 0.2503], ["Si", 0.6134, 0.6355, 0.1529], ["Si", 0.0873, 0.451, 0.3494], ["O", 0.728, 0.6036, 0.0953], ["O", 0.0281, 0.4819, 0.2347], ["O", 0.8732, 0.388, 0.5953], ["Si", 0.3349, 0.956, 0.0805], ["Ba", 0.7821, 0.0693, 0.059], ["O", 0.6294, 0.9378, 0.1451], ["N", 0.5102, 0.6569, 0.0668], ["O", 0.6667, 0.2598, 0.7756], ["O", 0.2888, 0.2721, 0.7111], ["O", 0.343, 0.6683, 0.2248], ["O", 0.1713, 0.8079, 0.3903], ["O", 0.6852, 0.0608, 0.5144], ["Ba", 0.5526, 0.8777, 0.9418], ["O", 0.8034, 0.5818, 0.5303], ["Ba", 0.631, 0.6956, 0.4722], ["Ba", 0.0824, 0.3385, 0.0924], ["O", 0.3988, 0.8415, 0.1133], ["Ba", 0.1345, 0.6723, 0.214], ["N", 0.2877, 0.6886, 0.0032], ["Ba", 0.8675, 0.0528, 0.3984], ["O", 0.6409, 0.0564, 0.8517], ["O", 0.6143, 0.9057, 0.3695], ["O", 0.2558, 0.6725, 0.6542], ["Si", 0.1748, 0.6276, 0.9298], ["O", 0.2358, 0.9102, 0.9959], ["O", 0.6763, 0.4418, 0.6431], ["Si", 0.5956, 0.9649, 0.4983], ["O", 0.4721, 0.0124, 0.4892], ["O", 0.7986, 0.8821, 0.2741], ["O", 0.3597, 0.4828, 0.6858], ["N", 0.0196, 0.365, 0.427], ["Si", 0.3871, 0.703, 0.1067], ["O", 0.9258, 0.1952, 0.5298], ["O", 0.3518, 0.3393, 0.5182], ["Ba", 0.8193, 0.1112, 0.7014], ["O", 0.2104, 0.4006, 0.3112], ["O", 0.4369, 0.7185, 0.4753], ["Ba", 0.8912, 0.6871, 0.9913], ["O", 0.9406, 0.2937, 0.9359], ["O", 0.6398, 0.7396, 0.2408], ["O", 0.0733, 0.5943, 0.0069], ["Si", 0.6051, 0.3756, 0.7343], ["O", 0.15, 0.7531, 0.872], ["O", 0.6188, 0.3252, 0.2947], ["Si", 0.0982, 0.9193, 0.3917], ["O", 0.9269, 0.0766, 0.9069]]}, "structure_after_r2scan": {"lattice_angstrom": [[12.324, -0.217, 0.075], [-0.217, 12.304, 0.213], [0.075, 0.213, 12.122]], "sites_fractional": [["Ba", 0.0098, 0.4234, 0.7846], ["O", 0.5911, 0.5371, 0.2569], ["Si", 0.278, 0.803, 0.9205], ["Si", 0.7448, 0.2873, 0.2801], ["Si", 0.3039, 0.3301, 0.2525], ["O", 0.9264, 0.7148, 0.2119], ["O", 0.6084, 0.8577, 0.592], ["Ba", 0.388, 0.8153, 0.6334], ["O", 0.0139, 0.9094, 0.2692], ["O", 0.0116, 0.2142, 0.7452], ["O", 0.1238, 0.172, 0.9314], ["Ba", 0.3716, 0.865, 0.3448], ["O", 0.5424, 0.3983, 0.0997], ["O", 0.1505, 0.4609, 0.6354], ["O", 0.4265, 0.0199, 0.007], ["Ba", 0.4061, 0.4678, 0.9455], ["Si", 0.6029, 0.1933, 0.8785], ["Ba", 0.1404, 0.2438, 0.5477], ["Ba", 0.077, 0.0103, 0.064], ["Ba", 0.8436, 0.536, 0.2979], ["O", 0.899, 0.8875, 0.0871], ["Si", 0.8963, 0.321, 0.4839], ["O", 0.1278, 0.567, 0.3917], ["O", 0.4772, 0.2231, 0.8914], ["Si", 0.9108, 0.8429, 0.2135], ["O", 0.4214, 0.3911, 0.2878], ["O", 0.3795, 0.8442, 0.8462], ["O", 0.7551, 0.1606, 0.2626], ["Si", 0.3722, 0.3527, 0.6454], ["Ba", 0.3322, 0.5495, 0.437], ["O", 0.659, 0.2208, 0.996], ["Si", 0.8049, 0.5, 0.6249], ["Si", 0.2152, 0.0993, 0.2718], ["Ba", 0.509, 0.2093, 0.4695], ["O", 0.1181, 0.1572, 0.2038], ["Si", 0.542, 0.4158, 0.2283], ["O", 0.3094, 0.203, 0.3018], ["Ba", 0.7324, 0.4164, 0.9842], ["Ba", 0.3077, 0.1137, 0.8449], ["O", 0.504, 0.333, 0.6628], ["Ba", 0.4784, 0.1853, 0.1168], ["O", 0.85, 0.5427, 0.7405], ["N", 0.1711, 0.0322, 0.3883], ["Ba", 0.053, 0.6826, 0.5431], ["O", 0.0056, 0.8949, 0.4877], ["O", 0.7859, 0.3251, 0.4039], ["N", 0.2869, 0.0198, 0.1845], ["O", 0.5783, 0.4617, 0.8337], ["Si", 0.0032, 0.1804, 0.8756], ["Si", 0.237, 0.5357, 0.7019], ["O", 0.2991, 0.3354, 0.1207], ["O", 0.7971, 0.3666, 0.185], ["N", 0.2081, 0.533, 0.84], ["Si", 0.669, 0.8703, 0.2553], ["Si", 0.6125, 0.6387, 0.1566], ["Si", 0.0877, 0.4518, 0.3418], ["O", 0.7261, 0.6129, 0.0954], ["O", 0.0377, 0.4843, 0.2221], ["O", 0.8637, 0.3832, 0.5994], ["Si", 0.3386, 0.9531, 0.0839], ["Ba", 0.7938, 0.0898, 0.0622], ["O", 0.641, 0.9411, 0.1482], ["N", 0.5099, 0.6598, 0.0704], ["O", 0.667, 0.2796, 0.7812], ["O", 0.2969, 0.261, 0.7073], ["O", 0.3403, 0.6581, 0.229], ["O", 0.1679, 0.8055, 0.3837], ["O", 0.6805, 0.0596, 0.5202], ["Ba", 0.5638, 0.8846, 0.9502], ["O", 0.8224, 0.5831, 0.5197], ["Ba", 0.6358, 0.6898, 0.4813], ["Ba", 0.0834, 0.3318, 0.0914], ["O", 0.3971, 0.8377, 0.1187], ["Ba", 0.1347, 0.6797, 0.2054], ["N", 0.2881, 0.686, 0.0048], ["Ba", 0.866, 0.0426, 0.4078], ["O", 0.637, 0.072, 0.8482], ["O", 0.6181, 0.9042, 0.3746], ["O", 0.2467, 0.654, 0.6383], ["Si", 0.1756, 0.6309, 0.9232], ["O", 0.2427, 0.9072, 0.9958], ["O", 0.6745, 0.4596, 0.636], ["Si", 0.5963, 0.9577, 0.5043], ["O", 0.4716, 0.9971, 0.4963], ["O", 0.8008, 0.8737, 0.2826], ["O", 0.3582, 0.4769, 0.6887], ["N", 0.0047, 0.3764, 0.4218], ["Si", 0.3872, 0.6991, 0.1104], ["O", 0.9153, 0.1974, 0.5252], ["O", 0.3561, 0.3429, 0.5148], ["Ba", 0.8088, 0.1297, 0.7046], ["O", 0.2049, 0.3872, 0.3158], ["O", 0.4438, 0.714, 0.4751], ["Ba", 0.8887, 0.7031, 0.9896], ["O", 0.9387, 0.2758, 0.9424], ["O", 0.6362, 0.7396, 0.2458], ["O", 0.0657, 0.6068, 0.9949], ["Si", 0.6038, 0.3895, 0.7315], ["O", 0.1679, 0.757, 0.8597], ["O", 0.611, 0.3178, 0.2914], ["Si", 0.0963, 0.9143, 0.391], ["O", 0.932, 0.0671, 0.8967]]}, "run_times": ["r²SCAN and HSE06 on the channel's crystal in our DFT code (4 atoms): 11 s on 16 vCPUs (Intel Xeon).", "melt, quench and vibrations of the glass with PET-MAD, 6 runs (102 atoms): 1,307 to 1,697 s each on 4 vCPUs (AMD EPYC).", "r²SCAN relaxation of the glass in our DFT code, 6 runs (102 atoms): 195 to 742 s each on 16 vCPUs (Intel Xeon).", "levels of the glass in our DFT code, once with HSE06 and twice with dielectric-dependent PBE0, 6 runs (102 atoms): 338 to 494 s each on 16 vCPUs (Intel Xeon).", "melt and quench of the insulator on the channel with PET-MAD, 10 runs (288 atoms): 1,045 to 1,647 s each on 16 vCPUs (AMD EPYC).", "r²SCAN relaxation of the stack in our DFT code, 10 runs (378 atoms): 562 to 1,182 s each on 16 vCPUs (AMD EPYC, Intel Xeon)."]}